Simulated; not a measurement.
{"formula": "K3Fe2H9", "space_group": "P6_3/mmc", "property": "band gap", "method": {"name": "HSE06, without phonons or spin–orbit coupling", "program": "dft", "known_error": "In our tests on 44 magnetic insulators of 3d metals, HSE06 missed the measured gap, mostly an edge of absorption, by 0.7 eV on average, and was usually too wide."}, "notes": ["Whether the gap is direct is judged in the zone of the magnetic cell, which is twice as large as the crystal's primitive cell and folds its bands.", "HSE06 can open a false gap in a magnetic chalcogenide, pnictide or intermetallic compound of V, Cr, Fe, Co or Ni that is really a metal, or make a real gap far too wide: in one of our tests three times the measured one.", "Excitations within a partly filled d shell can absorb light far below this gap.", "The remaining notes are on the crystal's structure and ground state.", "r²SCAN can choose the wrong magnetic order, or give one to a crystal that really has none.", "r²SCAN puts the magnetic metals Cr, Fe and Co too low in energy beside many of their compounds, so this crystal's energy above the hull may be too high."], "caution": "The crystal's structure or ground state is in some doubt; see the notes after the results.", "values": {"band_gap_eV": 2.92, "gap_type": "indirect", "least_direct_gap_eV": 2.96}, "structure": {"cell": {"a": 5.653, "c": 13.577}, "sites": [["K", "2b", 0, 0, 0.25], ["K", "4f", "1/3", "2/3", 0.0816], ["Fe", "4f", "1/3", "2/3", 0.6717], ["H", "6h", 0.5312, 0.0624, 0.25], ["H", "12k", 0.2064, 0.4128, 0.6032]], "relaxed_in": "r²SCAN", "starting_structure": "a guess, made by putting other elements into another crystal's structure, and relaxing or resizing it with learned potentials"}, "ground_state": {"method": "r²SCAN", "program": "dft", "energy_above_hull_meV_per_atom": 1, "band_gap_eV": 0.89, "magnetic_order": "antiferromagnetic", "kind_of_order_is_decided_in_this_method": false}, "notes_on_the_results": {"notes": ["HSE06 was started in more than one way, since it can stay in whichever state of an open shell it begins with.", "The run that is given began from a filling of the orbitals that a search in PBEsol+U had found, with a U on the d or f orbitals in its semilocal first stage alone.", "It ends 27 meV per atom below the state that HSE06 reaches from r²SCAN's moments alone, on the same structure.", "Its run allowed the orbitals less symmetry than the structure, which wasn't relaxed in that state.", "If they have broken that symmetry, a distortion would probably widen the gap, and an edge may lie at only some of the k-points that the structure makes equivalent.", "The remaining notes are on the crystal's structure and ground state.", "The magnetic order is undecided, since the lowest states are too close to rank with confidence.", "In its magnetic order, a distortion shifts atoms by up to 0.06 Å, which is averaged out in the structure that is given."]}, "run_times": {"this_property": ["HSE06 single point with band energies, 2 runs (56 atoms, 18 k-points, bands at 7 k-points, spin-polarised): 21 to 60 min each on 32 vCPUs (Intel Xeon).", "PBEsol+U single point (56 atoms, 4 k-points, spin-polarised): 37 s on 4 vCPUs (Intel Xeon).", "PBEsol+U search for the lowest filling of the orbitals (56 atoms, 4 k-points, spin-polarised, light settings): 32 min on 4 vCPUs (Intel Xeon).", "PBEsol+U single point (56 atoms, 4 k-points, spin-polarised): 14 s on 16 vCPUs (Intel Xeon).", "Together these used 45 vCPU-hours."]}}